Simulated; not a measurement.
{"formula": "Sr13Y6F43", "space_group": "R3", "property": "electric field gradients and quadrupole couplings", "method": {"name": "r²SCAN", "program": "dft", "known_error": "In our tests on 74 crystals, none a known magnet or with a U, 83 quadrupole couplings lay typically 10% from the measured ones, but small ones can be far off, and in four salts with nearly degenerate d orbitals Fe's Mössbauer splittings were mostly 1.6 to 3 times too large."}, "notes": ["The gradients are for atoms at rest. Vzz is the tensor's principal value of largest size. A coupling is the size of eQVzz/h, for the isotope's tabulated quadrupole moment Q (Stone, IAEA, INDC(NDS)-0833, 2021). A site's number counts its element's sites in the structure's order.", "The gradients are those of the magnetic state, whose order, uneven filling of the orbitals or slight distortion can give a site a gradient or an asymmetry that the structure's symmetry forbids. Where it makes a site's atoms differ, the largest is given. An NQR line leaves out the hyperfine field of that order, which would split it.", "The remaining notes are on the crystal's structure and ground state.", "r²SCAN can choose the wrong magnetic order, or give one to a crystal that really has none."], "caution": "Some of these results are doubtful; see the notes after them.", "values": {"sites": {"Sr1": {"Vzz_1e21_V_per_m2": 8.82, "asymmetry": 0.0, "Vzz_axis": "along c", "isotope": "87Sr", "quadrupole_coupling_size_MHz": 65.1, "highest_NQR_line_MHz": 10.8}, "Sr2": {"Vzz_1e21_V_per_m2": 4.27, "asymmetry": 0.23, "Vzz_axis": "at 73° to its shortest bond (to F)", "isotope": "87Sr", "quadrupole_coupling_size_MHz": 31.5, "highest_NQR_line_MHz": 5.22}, "Sr3": {"Vzz_1e21_V_per_m2": -1.72, "asymmetry": 0.26, "Vzz_axis": "towards a neighbouring F", "isotope": "87Sr", "quadrupole_coupling_size_MHz": 12.7, "highest_NQR_line_MHz": 2.1}, "Sr4": {"Vzz_1e21_V_per_m2": 4.31, "asymmetry": 0.56, "Vzz_axis": "at 78° to its shortest bond (to F)", "isotope": "87Sr", "quadrupole_coupling_size_MHz": 31.8, "highest_NQR_line_MHz": 5.16}, "Sr5": {"Vzz_1e21_V_per_m2": 1.01, "asymmetry": 0.8, "Vzz_axis": "at 74° to its shortest bond (to F)", "isotope": "87Sr", "quadrupole_coupling_size_MHz": 7.48, "highest_NQR_line_MHz": 1.18}, "Y1": {"Vzz_1e21_V_per_m2": 7.45, "asymmetry": 0.28}, "Y2": {"Vzz_1e21_V_per_m2": 5.21, "asymmetry": 0.15}, "F1": {"Vzz_1e21_V_per_m2": -4.69, "asymmetry": 0.0}, "F2": {"Vzz_1e21_V_per_m2": -2.46, "asymmetry": 0.31}, "F3": {"Vzz_1e21_V_per_m2": 1.97, "asymmetry": 0.86}, "F4": {"Vzz_1e21_V_per_m2": 2.1, "asymmetry": 0.54}, "F5": {"Vzz_1e21_V_per_m2": 0.72, "asymmetry": 0.17}, "F6": {"Vzz_1e21_V_per_m2": 2.32, "asymmetry": 0.93}, "F7": {"Vzz_1e21_V_per_m2": 2.16, "asymmetry": 0.78}, "F8": {"Vzz_1e21_V_per_m2": 2.79, "asymmetry": 0.56}, "F9": {"Vzz_1e21_V_per_m2": 0.67, "asymmetry": 0.24}, "F10": {"Vzz_1e21_V_per_m2": 2.28, "asymmetry": 0.59}, "F11": {"Vzz_1e21_V_per_m2": 1.85, "asymmetry": 0.87}, "F12": {"Vzz_1e21_V_per_m2": 2.18, "asymmetry": 0.85}, "F13": {"Vzz_1e21_V_per_m2": 2.08, "asymmetry": 0.97}, "F14": {"Vzz_1e21_V_per_m2": 2.4, "asymmetry": 0.7}, "F15": {"Vzz_1e21_V_per_m2": 2.77, "asymmetry": 0.5}}}, "structure": {"cell": {"a": 17.498, "c": 9.975}, "sites": [["Sr", "3a", 0, 0, 0], ["Sr", "9b", 0.0323, 0.765, 0.3233], ["Sr", "9b", 0.0691, 0.5059, 0.6485], ["Sr", "9b", 0.0983, 0.399, 0.3056], ["Sr", "9b", 0.1728, 0.7694, 0.6467], ["Y", "9b", 0.0162, 0.8738, 0.6584], ["Y", "9b", 0.1398, 0.0158, 0.3057], ["F", "3a", 0, 0, 0.3846], ["F", "9b", 0.0139, 0.9017, 0.218], ["F", "9b", 0.0179, 0.8791, 0.8925], ["F", "9b", 0.0297, 0.7535, 0.5759], ["F", "9b", 0.0379, 0.7546, 0.0683], ["F", "9b", 0.0707, 0.5014, 0.8965], ["F", "9b", 0.0708, 0.518, 0.3991], ["F", "9b", 0.0798, 0.1859, 0.4763], ["F", "9b", 0.087, 0.3828, 0.5592], ["F", "9b", 0.0893, 0.3925, 0.0521], ["F", "9b", 0.1158, 0.014, 0.7244], ["F", "9b", 0.1454, 0.0185, 0.0711], ["F", "9b", 0.1674, 0.7646, 0.3997], ["F", "9b", 0.1854, 0.7793, 0.8976], ["F", "9b", 0.1855, 0.1089, 0.4806]], "relaxed_in": "r²SCAN", "starting_structure": "a guess, made by putting other elements into another crystal's structure, and relaxing or resizing it with learned potentials"}, "ground_state": {"method": "r²SCAN", "program": "dft", "energy_above_hull_meV_per_atom": 14, "magnetic_order": "ferromagnetic", "kind_of_order_is_decided_in_this_method": false}, "notes_on_the_results": {"notes": ["Where the asymmetry is near 1, Vzz's sign and axis say little.", "The remaining notes are on the crystal's structure and ground state.", "The crystal's relaxation moved far from the starting structure.", "The magnetic order is undecided, since no order with opposed spins was tried.", "Where a spin is spread over several atoms, as here, the gap in r²SCAN was typically about half of HSE06's in our tests."]}, "run_times": {"this_property": ["r²SCAN single point with electric field gradients (62 atoms, 54 k-points, spin-polarised): 2.2 min on 16 vCPUs (AMD EPYC)."]}}